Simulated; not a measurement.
{"material": "amorphous In₀.₆Ga₀.₄O₁.₅ on GaN", "family": "amorphous insulators on GaN and silicon carbide", "design": {"channel": "GaN", "host": "In", "guest": "Ga", "share": 0.4, "nitrogen": 0}, "what": "one periodic stack of amorphous In₀.₆Ga₀.₄O₁.₅ and GaN(0001), with two interfaces", "formula": "Ga140In30H18N120O84", "method": "Quenched from the melt with the learned potential PET-MAD, and partly relaxed in r²SCAN with the channel's inner planes held. The barriers use this stack's line-up, HSE06 edges for the channel, and dielectric-dependent PBE0 edges for the vibrating glass. The channel is two mirrored halves, whose backs are capped with hydrogen and face each other across a gap.", "check_against_measurements": {"summary": "Barriers for holes were compared with 18 photoemission values from three groups, mostly of simple oxides on GaN. A change of insulator within one group's values was 0.63 eV off, against 1.03 eV for predicting no change, but among the metal oxides alone it was hardly better than predicting no change. Barriers for electrons failed the same check (1.6 eV off, no better than no change), and oxynitrides, the interface's own dipole and the other properties are unchecked.", "properties": {"barrier for holes": {"bar": "missed, with an error in a change of 0.63 eV, where 0.5 was allowed and predicting no change gives 1.03", "least_change_taken_as_resolved": "0.65 eV"}}, "failed": {"barrier for electrons": "an error in a change of 1.63 eV, against a bar of 0.50 and 1.60 for predicting no change"}}, "known_limit": "Against 12 measured cases on GaN and SiC, ten of this method's conduction edges were within about 0.8 eV, as often high as low. MgO's was about 3 eV too low, and that of an oxide of Al and Ti 1.5 eV too high. So a change in the barrier for electrons between insulators was no better than predicting none.", "caveats": ["By our own rule, a cell is partly crystallised if its cations' strongest Bragg peak is over half a perfect crystal's. Glassy ones have 0.15 to 0.4 of it, and some lie between.", "The hybrid's gaps of these glasses can miss those of real films by about 2 eV either way. Silica's is 9.9 eV against a measured 8.9 (Afanas'ev and Stesmans, 2000), and MgO's barriers on GaN are 2.3 eV for holes and 0.1 for electrons, against a measured 1.2 and 2.8 (Supardan and colleagues, 2019)."], "quench_ps": 13.8, "partly_crystallised": false, "strongest_bragg_peak_of_the_cations": 0.236, "barriers_ev": {"electrons": -1.251, "holes": 1.268}, "r2scan_gap_at_one_k_point_ev": 1.6, "largest_force_left_ev_angstrom": 0.089, "structure_from_learned_potential": {"lattice_angstrom": [[9.567, 5.524, 0.0], [-9.567, 5.524, 0.0], [0.0, 0.0, 46.901]], "sites_fractional": [["Ga", 0.9963, 0.4995, 0.5964], ["Ga", 0.1635, 0.8286, 0.5984], ["Ga", 0.9975, 0.9972, 0.6005], ["Ga", 0.16, 0.3307, 0.5983], ["Ga", 0.3314, 0.666, 0.5971], ["Ga", 0.3309, 0.1702, 0.5971], ["Ga", 0.4961, 0.4984, 0.5989], ["Ga", 0.6601, 0.8319, 0.5995], ["Ga", 0.4984, 0.0034, 0.5989], ["Ga", 0.6653, 0.3383, 0.6001], ["Ga", 0.8285, 0.666, 0.5965], ["Ga", 0.8294, 0.1654, 0.5974], ["N", 0.1649, 0.6655, 0.5836], ["N", 0.3292, 0.9987, 0.5857], ["N", 0.1598, 0.1634, 0.5846], ["N", 0.3293, 0.4974, 0.5846], ["N", 0.4965, 0.8358, 0.5844], ["N", 0.5002, 0.3362, 0.5839], ["N", 0.6604, 0.667, 0.5847], ["N", 0.8306, 0.9967, 0.5857], ["N", 0.6645, 0.1703, 0.5847], ["N", 0.8302, 0.5, 0.584], ["N", 0.9994, 0.8332, 0.5848], ["N", 0.9953, 0.3313, 0.584], ["Ga", 0.1668, 0.6669, 0.5425], ["Ga", 0.333, 0.9997, 0.5434], ["Ga", 0.1652, 0.1658, 0.5432], ["Ga", 0.333, 0.4993, 0.5431], ["Ga", 0.5, 0.8341, 0.5431], ["Ga", 0.5009, 0.3343, 0.543], ["Ga", 0.6651, 0.6667, 0.5431], ["Ga", 0.8333, 0.9991, 0.5437], ["Ga", 0.6663, 0.1677, 0.5433], ["Ga", 0.8323, 0.4993, 0.5428], ["Ga", 0.0004, 0.834, 0.5432], ["Ga", 0.9997, 0.3328, 0.5427], ["N", 0.0, 0.5, 0.5292], ["N", 0.1667, 0.8333, 0.5292], ["N", 0.0, 0.0, 0.5292], ["N", 0.1667, 0.3333, 0.5292], ["N", 0.3333, 0.6667, 0.5292], ["N", 0.3333, 0.1667, 0.5292], ["N", 0.5, 0.5, 0.5292], ["N", 0.6667, 0.8333, 0.5292], ["N", 0.5, 0.0, 0.5292], ["N", 0.6667, 0.3333, 0.5292], ["N", 0.8333, 0.6667, 0.5292], ["N", 0.8333, 0.1667, 0.5292], ["Ga", 0.0, 0.5, 0.4875], ["Ga", 0.1667, 0.8333, 0.4875], ["Ga", 0.0, 0.0, 0.4875], ["Ga", 0.1667, 0.3333, 0.4875], ["Ga", 0.3333, 0.6667, 0.4875], ["Ga", 0.3333, 0.1667, 0.4875], ["Ga", 0.5, 0.5, 0.4875], ["Ga", 0.6667, 0.8333, 0.4875], ["Ga", 0.5, 0.0, 0.4875], ["Ga", 0.6667, 0.3333, 0.4875], ["Ga", 0.8333, 0.6667, 0.4875], ["Ga", 0.8333, 0.1667, 0.4875], ["N", 0.1667, 0.6667, 0.4738], ["N", 0.3333, 1.0, 0.4738], ["N", 0.1667, 0.1667, 0.4738], ["N", 0.3333, 0.5, 0.4738], ["N", 0.5, 0.8333, 0.4738], ["N", 0.5, 0.3333, 0.4738], ["N", 0.6667, 0.6667, 0.4738], ["N", 0.8333, 1.0, 0.4738], ["N", 0.6667, 0.1667, 0.4738], ["N", 0.8333, 0.5, 0.4738], ["N", 0.0, 0.8333, 0.4738], ["N", 1.0, 0.3333, 0.4738], ["Ga", 0.1667, 0.6667, 0.4321], ["Ga", 0.3333, 1.0, 0.4321], ["Ga", 0.1667, 0.1667, 0.4321], ["Ga", 0.3333, 0.5, 0.4321], ["Ga", 0.5, 0.8333, 0.4321], ["Ga", 0.5, 0.3333, 0.4321], ["Ga", 0.6667, 0.6667, 0.4321], ["Ga", 0.8333, 1.0, 0.4321], ["Ga", 0.6667, 0.1667, 0.4321], ["Ga", 0.8333, 0.5, 0.4321], ["Ga", 0.0, 0.8333, 0.4321], ["Ga", 1.0, 0.3333, 0.4321], ["N", 0.0, 0.5, 0.4185], ["N", 0.1667, 0.8333, 0.4185], ["N", 0.0, 0.0, 0.4185], ["N", 0.1667, 0.3333, 0.4185], ["N", 0.3333, 0.6667, 0.4185], ["N", 0.3333, 0.1667, 0.4185], ["N", 0.5, 0.5, 0.4185], ["N", 0.6667, 0.8333, 0.4185], ["N", 0.5, 0.0, 0.4185], ["N", 0.6667, 0.3333, 0.4185], ["N", 0.8333, 0.6667, 0.4185], ["N", 0.8333, 0.1667, 0.4185], ["Ga", 0.0, 0.5, 0.3767], ["Ga", 0.1667, 0.8333, 0.3767], ["Ga", 0.0, 0.0, 0.3767], ["Ga", 0.1667, 0.3333, 0.3767], ["Ga", 0.3333, 0.6667, 0.3767], ["Ga", 0.3333, 0.1667, 0.3767], ["Ga", 0.5, 0.5, 0.3767], ["Ga", 0.6667, 0.8333, 0.3767], ["Ga", 0.5, 0.0, 0.3767], ["Ga", 0.6667, 0.3333, 0.3767], ["Ga", 0.8333, 0.6667, 0.3767], ["Ga", 0.8333, 0.1667, 0.3767], ["N", 0.1667, 0.6667, 0.3631], ["N", 0.3333, 1.0, 0.3631], ["N", 0.1667, 0.1667, 0.3631], ["N", 0.3333, 0.5, 0.3631], ["N", 0.5, 0.8333, 0.3631], ["N", 0.5, 0.3333, 0.3631], ["N", 0.6667, 0.6667, 0.3631], ["N", 0.8333, 1.0, 0.3631], ["N", 0.6667, 0.1667, 0.3631], ["N", 0.8333, 0.5, 0.3631], ["N", 0.0, 0.8333, 0.3631], ["N", 1.0, 0.3333, 0.3631], ["H", 0.3333, 1.0, 0.3413], ["H", 0.1667, 0.1667, 0.3413], ["H", 0.3333, 0.5, 0.3413], ["H", 0.5, 0.8333, 0.3413], ["H", 0.6667, 0.6667, 0.3413], ["H", 0.6667, 0.1667, 0.3413], ["H", 0.8333, 0.5, 0.3413], ["H", 0.0, 0.8333, 0.3413], ["H", 1.0, 0.3333, 0.3413], ["Ga", 0.0018, 0.4965, 0.9992], ["Ga", 0.1694, 0.8302, 0.9992], ["Ga", 0.0017, 0.9971, 0.9984], ["Ga", 0.1659, 0.3288, 0.0013], ["Ga", 0.3359, 0.6627, 0.9995], ["Ga", 0.3324, 0.159, 0.9993], ["Ga", 0.4976, 0.4907, 0.0007], ["Ga", 0.6662, 0.8276, 0.002], ["Ga", 0.5, 0.997, 0.0019], ["Ga", 0.6662, 0.3314, 0.999], ["Ga", 0.8342, 0.6636, 0.9991], ["Ga", 0.8336, 0.1618, 0.9998], ["N", 0.1679, 0.6626, 0.0129], ["N", 0.3318, 0.9948, 0.0145], ["N", 0.1673, 0.1613, 0.0136], ["N", 0.3343, 0.4965, 0.0138], ["N", 0.5005, 0.8292, 0.0147], ["N", 0.4988, 0.3258, 0.0138], ["N", 0.6662, 0.6599, 0.0139], ["N", 0.8344, 0.9962, 0.0134], ["N", 0.6682, 0.166, 0.0134], ["N", 0.8345, 0.4977, 0.0128], ["N", 0.0013, 0.8297, 0.0128], ["N", 0.9972, 0.3297, 0.0141], ["Ga", 0.1668, 0.6663, 0.0547], ["Ga", 0.3327, 0.9995, 0.0554], ["Ga", 0.1669, 0.1654, 0.055], ["Ga", 0.3337, 0.4999, 0.0553], ["Ga", 0.4997, 0.8325, 0.0557], ["Ga", 0.4998, 0.3319, 0.0551], ["Ga", 0.6669, 0.6655, 0.0553], ["Ga", 0.8342, 0.0, 0.0551], ["Ga", 0.6673, 0.1672, 0.055], ["Ga", 0.8336, 0.4998, 0.0547], ["Ga", 0.0003, 0.833, 0.0546], ["Ga", 0.9993, 0.3332, 0.0553], ["N", 0.0, 0.5, 0.069], ["N", 0.1667, 0.8333, 0.069], ["N", 0.0, 0.0, 0.069], ["N", 0.1667, 0.3333, 0.069], ["N", 0.3333, 0.6667, 0.069], ["N", 0.3333, 0.1667, 0.069], ["N", 0.5, 0.5, 0.069], ["N", 0.6667, 0.8333, 0.069], ["N", 0.5, 0.0, 0.069], ["N", 0.6667, 0.3333, 0.069], ["N", 0.8333, 0.6667, 0.069], ["N", 0.8333, 0.1667, 0.069], ["Ga", 0.0, 0.5, 0.1108], ["Ga", 0.1667, 0.8333, 0.1108], ["Ga", 0.0, 0.0, 0.1108], ["Ga", 0.1667, 0.3333, 0.1108], ["Ga", 0.3333, 0.6667, 0.1108], ["Ga", 0.3333, 0.1667, 0.1108], ["Ga", 0.5, 0.5, 0.1108], ["Ga", 0.6667, 0.8333, 0.1108], ["Ga", 0.5, 0.0, 0.1108], ["Ga", 0.6667, 0.3333, 0.1108], ["Ga", 0.8333, 0.6667, 0.1108], ["Ga", 0.8333, 0.1667, 0.1108], ["N", 0.1667, 0.6667, 0.1244], ["N", 0.3333, 1.0, 0.1244], ["N", 0.1667, 0.1667, 0.1244], ["N", 0.3333, 0.5, 0.1244], ["N", 0.5, 0.8333, 0.1244], ["N", 0.5, 0.3333, 0.1244], ["N", 0.6667, 0.6667, 0.1244], ["N", 0.8333, 1.0, 0.1244], ["N", 0.6667, 0.1667, 0.1244], ["N", 0.8333, 0.5, 0.1244], ["N", 0.0, 0.8333, 0.1244], ["N", 1.0, 0.3333, 0.1244], ["Ga", 0.1667, 0.6667, 0.1661], ["Ga", 0.3333, 1.0, 0.1661], ["Ga", 0.1667, 0.1667, 0.1661], ["Ga", 0.3333, 0.5, 0.1661], ["Ga", 0.5, 0.8333, 0.1661], ["Ga", 0.5, 0.3333, 0.1661], ["Ga", 0.6667, 0.6667, 0.1661], ["Ga", 0.8333, 1.0, 0.1661], ["Ga", 0.6667, 0.1667, 0.1661], ["Ga", 0.8333, 0.5, 0.1661], ["Ga", 0.0, 0.8333, 0.1661], ["Ga", 1.0, 0.3333, 0.1661], ["N", 0.0, 0.5, 0.1798], ["N", 0.1667, 0.8333, 0.1798], ["N", 0.0, 0.0, 0.1798], ["N", 0.1667, 0.3333, 0.1798], ["N", 0.3333, 0.6667, 0.1798], ["N", 0.3333, 0.1667, 0.1798], ["N", 0.5, 0.5, 0.1798], ["N", 0.6667, 0.8333, 0.1798], ["N", 0.5, 0.0, 0.1798], ["N", 0.6667, 0.3333, 0.1798], ["N", 0.8333, 0.6667, 0.1798], ["N", 0.8333, 0.1667, 0.1798], ["Ga", 0.0, 0.5, 0.2215], ["Ga", 0.1667, 0.8333, 0.2215], ["Ga", 0.0, 0.0, 0.2215], ["Ga", 0.1667, 0.3333, 0.2215], ["Ga", 0.3333, 0.6667, 0.2215], ["Ga", 0.3333, 0.1667, 0.2215], ["Ga", 0.5, 0.5, 0.2215], ["Ga", 0.6667, 0.8333, 0.2215], ["Ga", 0.5, 0.0, 0.2215], ["Ga", 0.6667, 0.3333, 0.2215], ["Ga", 0.8333, 0.6667, 0.2215], ["Ga", 0.8333, 0.1667, 0.2215], ["N", 0.1667, 0.6667, 0.2352], ["N", 0.3333, 1.0, 0.2352], ["N", 0.1667, 0.1667, 0.2352], ["N", 0.3333, 0.5, 0.2352], ["N", 0.5, 0.8333, 0.2352], ["N", 0.5, 0.3333, 0.2352], ["N", 0.6667, 0.6667, 0.2352], ["N", 0.8333, 1.0, 0.2352], ["N", 0.6667, 0.1667, 0.2352], ["N", 0.8333, 0.5, 0.2352], ["N", 0.0, 0.8333, 0.2352], ["N", 1.0, 0.3333, 0.2352], ["H", 0.3333, 1.0, 0.2569], ["H", 0.1667, 0.1667, 0.2569], ["H", 0.3333, 0.5, 0.2569], ["H", 0.5, 0.8333, 0.2569], ["H", 0.6667, 0.6667, 0.2569], ["H", 0.6667, 0.1667, 0.2569], ["H", 0.8333, 0.5, 0.2569], ["H", 0.0, 0.8333, 0.2569], ["H", 1.0, 0.3333, 0.2569], ["O", 0.2636, 0.2349, 0.7851], ["In", 0.219, 0.2789, 0.8252], ["In", 0.6714, 0.5353, 0.6653], ["O", 0.9923, 0.9864, 0.9594], ["O", 0.8165, 0.3162, 0.6965], ["O", 0.1759, 0.8323, 0.9593], ["O", 0.081, 0.9279, 0.859], ["O", 0.334, 0.324, 0.9099], ["O", 0.3368, 0.2205, 0.8509], ["O", 0.63, 0.6797, 0.6891], ["O", 0.1354, 0.3184, 0.9641], ["O", 0.8232, 0.1571, 0.637], ["In", 0.9239, 0.9463, 0.8394], ["O", 0.1126, 0.6332, 0.7995], ["In", 0.4889, 0.1896, 0.6601], ["O", 0.2047, 0.9786, 0.9099], ["O", 0.7736, 0.4534, 0.7442], ["In", 0.834, 0.3279, 0.9401], ["O", 0.0473, 0.1858, 0.9065], ["In", 0.0986, 0.1139, 0.7506], ["Ga", 0.9519, 0.8064, 0.7159], ["O", 0.496, 0.4581, 0.7403], ["O", 0.6248, 0.3419, 0.88], ["In", 0.9354, 0.5251, 0.7147], ["O", 0.2731, 0.225, 0.6828], ["In", 0.6413, 0.1856, 0.7921], ["O", 0.6468, 0.8054, 0.9623], ["Ga", 0.3711, 0.3086, 0.7156], ["In", 0.8418, 0.1447, 0.7173], ["In", 0.3253, 0.0732, 0.7739], ["O", 0.678, 0.1201, 0.745], ["In", 0.2025, 0.6893, 0.7593], ["In", 0.0235, 0.3322, 0.8753], ["O", 0.0939, 0.9437, 0.7745], ["O", 0.4852, 0.7249, 0.8729], ["Ga", 0.916, 0.7982, 0.7796], ["In", 0.269, 0.9248, 0.709], ["O", 0.9974, 0.965, 0.6399], ["O", 0.0542, 0.4577, 0.7423], ["O", 0.1629, 0.4104, 0.7966], ["O", 0.927, 0.1488, 0.762], ["In", 0.342, 0.458, 0.7691], ["O", 0.959, 0.9853, 0.7174], ["O", 0.0045, 0.5014, 0.6355], ["O", 0.6469, 0.0038, 0.804], ["O", 0.5325, 0.249, 0.7644], ["O", 0.0339, 0.1591, 0.8487], ["O", 0.0978, 0.9053, 0.686], ["Ga", 0.4547, 0.8667, 0.8853], ["O", 0.3827, 0.6997, 0.8161], ["O", 0.5429, 0.5806, 0.7886], ["O", 0.3326, 0.4905, 0.6854], ["Ga", 0.652, 0.6483, 0.947], ["O", 0.858, 0.3248, 0.7957], ["O", 0.5453, 0.3554, 0.6926], ["In", 0.6493, 0.471, 0.7764], ["Ga", 0.7517, 0.9799, 0.7769], ["O", 0.8432, 0.9023, 0.7974], ["O", 0.1468, 0.3202, 0.6375], ["In", 0.0007, 0.8273, 0.9346], ["O", 0.6299, 0.8416, 0.6381], ["O", 0.3591, 0.8339, 0.919], ["O", 0.3193, 0.6632, 0.6364], ["In", 0.6295, 0.2672, 0.7232], ["O", 0.2152, 0.3273, 0.7339], ["Ga", 0.6773, 0.7907, 0.8914], ["O", 0.6865, 0.9925, 0.6911], ["Ga", 0.5338, 0.3486, 0.8485], ["O", 0.4866, 0.9773, 0.9633], ["O", 0.6621, 0.3588, 0.6392], ["O", 0.823, 0.6746, 0.9593], ["O", 0.4856, 0.5051, 0.6389], ["O", 0.8237, 0.2572, 0.8987], ["O", 0.8214, 0.1526, 0.96], ["Ga", 0.1646, 0.645, 0.6541], ["O", 0.0008, 0.5, 0.9591], ["O", 0.4768, 0.0842, 0.699], ["In", 0.8633, 0.0302, 0.9325], ["Ga", 0.1935, 0.5593, 0.8256], ["In", 0.1738, 0.6432, 0.9338], ["Ga", 0.9843, 0.7926, 0.6545], ["In", 0.5246, 0.926, 0.7232], ["O", 0.88, 0.657, 0.6877], ["O", 0.3417, 0.2037, 0.6349], ["O", 0.0141, 0.2326, 0.6912], ["O", 0.1049, 0.5374, 0.6875], ["O", 0.7302, 0.8105, 0.8531], ["O", 0.1882, 0.4797, 0.9086], ["In", 0.4404, 0.9066, 0.8263], ["In", 0.0647, 0.0834, 0.6774], ["O", 0.2314, 0.4413, 0.8522], ["O", 0.5176, 0.0317, 0.6384], ["O", 0.0488, 0.6975, 0.9067], ["O", 0.8581, 0.8685, 0.9086], ["O", 0.8359, 0.6374, 0.8006], ["In", 0.9601, 0.3337, 0.6612], ["Ga", 0.6297, 0.183, 0.8872], ["O", 0.4296, 0.0661, 0.809], ["O", 0.5013, 0.1343, 0.9169], ["O", 0.5899, 0.6182, 0.9102], ["O", 0.8204, 0.731, 0.7455], ["Ga", 0.1875, 0.3314, 0.9291], ["Ga", 0.3476, 0.9935, 0.9393], ["In", 0.4704, 0.6936, 0.6679], ["O", 0.2815, 0.1174, 0.732], ["O", 0.1395, 0.7888, 0.6385], ["Ga", 0.3144, 0.361, 0.655], ["O", 0.6759, 0.3446, 0.9592], ["O", 0.5106, 0.5016, 0.8505], ["O", 0.8213, 0.6739, 0.6352], ["Ga", 0.9992, 0.3407, 0.7738], ["O", 0.6398, 0.859, 0.7486], ["O", 0.0221, 0.4861, 0.8481], ["Ga", 0.6633, 0.0105, 0.6534], ["In", 0.6145, 0.6745, 0.7325], ["In", 0.8965, 0.5054, 0.8178], ["O", 0.0797, 0.7389, 0.73], ["In", 0.3928, 0.5133, 0.8851], ["Ga", 0.1538, 0.8351, 0.8801], ["O", 0.5656, 0.027, 0.8642], ["O", 0.3482, 0.6706, 0.9601], ["O", 0.3322, 0.6126, 0.7424], ["O", 0.5116, 0.4802, 0.9614], ["O", 0.6545, 0.3683, 0.8176], ["Ga", 0.5058, 0.8387, 0.9452], ["In", 0.5593, 0.6792, 0.8276], ["Ga", 0.2069, 0.4778, 0.7138], ["In", 0.4965, 0.3095, 0.9344], ["O", 0.3727, 0.7952, 0.6927], ["In", 0.187, 0.1245, 0.8838], ["O", 0.6332, 0.9138, 0.9132], ["O", 0.3508, 0.9041, 0.7506], ["O", 0.2908, 0.8192, 0.8615], ["O", 0.3458, 0.1446, 0.9604]]}, "structure_after_r2scan": {"lattice_angstrom": [[9.567, 5.524, 0.0], [-9.567, 5.524, 0.0], [0.0, 0.0, 46.901]], "sites_fractional": [["Ga", 0.9963, 0.4994, 0.5961], ["Ga", 0.1634, 0.8289, 0.5981], ["Ga", 0.9978, 0.9973, 0.6004], ["Ga", 0.1607, 0.331, 0.5982], ["Ga", 0.3319, 0.6669, 0.5971], ["Ga", 0.3309, 0.1696, 0.5973], ["Ga", 0.4965, 0.4985, 0.5987], ["Ga", 0.6605, 0.8328, 0.5995], ["Ga", 0.4987, 0.0035, 0.5991], ["Ga", 0.6654, 0.3383, 0.6], ["Ga", 0.8287, 0.6662, 0.5966], ["Ga", 0.8299, 0.166, 0.5974], ["N", 0.1651, 0.6658, 0.5837], ["N", 0.3296, 0.9986, 0.5857], ["N", 0.1601, 0.1639, 0.5847], ["N", 0.3298, 0.4982, 0.5848], ["N", 0.497, 0.8362, 0.5845], ["N", 0.5, 0.336, 0.584], ["N", 0.6608, 0.6673, 0.5849], ["N", 0.8311, 0.9974, 0.5858], ["N", 0.6648, 0.1706, 0.5848], ["N", 0.8304, 0.5004, 0.584], ["N", 0.9993, 0.8335, 0.5848], ["N", 0.996, 0.3316, 0.5841], ["Ga", 0.1668, 0.667, 0.5425], ["Ga", 0.3333, 0.9998, 0.5434], ["Ga", 0.1653, 0.1659, 0.5432], ["Ga", 0.3332, 0.4995, 0.5431], ["Ga", 0.5001, 0.8343, 0.5431], ["Ga", 0.5008, 0.3343, 0.5429], ["Ga", 0.6652, 0.6669, 0.5432], ["Ga", 0.8334, 0.9993, 0.5436], ["Ga", 0.6663, 0.1678, 0.5433], ["Ga", 0.8322, 0.4994, 0.5427], ["Ga", 0.0003, 0.8341, 0.5431], ["Ga", 0.9998, 0.3329, 0.5426], ["N", 0.0, 0.5, 0.5292], ["N", 0.1667, 0.8333, 0.5292], ["N", 0.0, 0.0, 0.5292], ["N", 0.1667, 0.3333, 0.5292], ["N", 0.3333, 0.6667, 0.5292], ["N", 0.3333, 0.1667, 0.5292], ["N", 0.5, 0.5, 0.5292], ["N", 0.6667, 0.8333, 0.5292], ["N", 0.5, 0.0, 0.5292], ["N", 0.6667, 0.3333, 0.5292], ["N", 0.8333, 0.6667, 0.5292], ["N", 0.8333, 0.1667, 0.5292], ["Ga", 0.0, 0.5, 0.4875], ["Ga", 0.1667, 0.8333, 0.4875], ["Ga", 0.0, 0.0, 0.4875], ["Ga", 0.1667, 0.3333, 0.4875], ["Ga", 0.3333, 0.6667, 0.4875], ["Ga", 0.3333, 0.1667, 0.4875], ["Ga", 0.5, 0.5, 0.4875], ["Ga", 0.6667, 0.8333, 0.4875], ["Ga", 0.5, 0.0, 0.4875], ["Ga", 0.6667, 0.3333, 0.4875], ["Ga", 0.8333, 0.6667, 0.4875], ["Ga", 0.8333, 0.1667, 0.4875], ["N", 0.1667, 0.6667, 0.4738], ["N", 0.3333, 1.0, 0.4738], ["N", 0.1667, 0.1667, 0.4738], ["N", 0.3333, 0.5, 0.4738], ["N", 0.5, 0.8333, 0.4738], ["N", 0.5, 0.3333, 0.4738], ["N", 0.6667, 0.6667, 0.4738], ["N", 0.8333, 1.0, 0.4738], ["N", 0.6667, 0.1667, 0.4738], ["N", 0.8333, 0.5, 0.4738], ["N", 0.0, 0.8333, 0.4738], ["N", 1.0, 0.3333, 0.4738], ["Ga", 0.1667, 0.6667, 0.4321], ["Ga", 0.3333, 1.0, 0.4321], ["Ga", 0.1667, 0.1667, 0.4321], ["Ga", 0.3333, 0.5, 0.4321], ["Ga", 0.5, 0.8333, 0.4321], ["Ga", 0.5, 0.3333, 0.4321], ["Ga", 0.6667, 0.6667, 0.4321], ["Ga", 0.8333, 1.0, 0.4321], ["Ga", 0.6667, 0.1667, 0.4321], ["Ga", 0.8333, 0.5, 0.4321], ["Ga", 0.0, 0.8333, 0.4321], ["Ga", 1.0, 0.3333, 0.4321], ["N", 0.0, 0.5, 0.4185], ["N", 0.1667, 0.8333, 0.4185], ["N", 0.0, 0.0, 0.4185], ["N", 0.1667, 0.3333, 0.4185], ["N", 0.3333, 0.6667, 0.4185], ["N", 0.3333, 0.1667, 0.4185], ["N", 0.5, 0.5, 0.4185], ["N", 0.6667, 0.8333, 0.4185], ["N", 0.5, 0.0, 0.4185], ["N", 0.6667, 0.3333, 0.4185], ["N", 0.8333, 0.6667, 0.4185], ["N", 0.8333, 0.1667, 0.4185], ["Ga", 0.0, 0.5, 0.3767], ["Ga", 0.1667, 0.8333, 0.3767], ["Ga", 0.0, 0.0, 0.3767], ["Ga", 0.1667, 0.3333, 0.3767], ["Ga", 0.3333, 0.6667, 0.3767], ["Ga", 0.3333, 0.1667, 0.3767], ["Ga", 0.5, 0.5, 0.3767], ["Ga", 0.6667, 0.8333, 0.3767], ["Ga", 0.5, 0.0, 0.3767], ["Ga", 0.6667, 0.3333, 0.3767], ["Ga", 0.8333, 0.6667, 0.3767], ["Ga", 0.8333, 0.1667, 0.3767], ["N", 0.1667, 0.6667, 0.3631], ["N", 0.3333, 1.0, 0.3631], ["N", 0.1667, 0.1667, 0.3631], ["N", 0.3333, 0.5, 0.3631], ["N", 0.5, 0.8333, 0.3631], ["N", 0.5, 0.3333, 0.3631], ["N", 0.6667, 0.6667, 0.3631], ["N", 0.8333, 1.0, 0.3631], ["N", 0.6667, 0.1667, 0.3631], ["N", 0.8333, 0.5, 0.3631], ["N", 0.0, 0.8333, 0.3631], ["N", 1.0, 0.3333, 0.3631], ["H", 0.3333, 1.0, 0.3413], ["H", 0.1667, 0.1667, 0.3413], ["H", 0.3333, 0.5, 0.3413], ["H", 0.5, 0.8333, 0.3413], ["H", 0.6667, 0.6667, 0.3413], ["H", 0.6667, 0.1667, 0.3413], ["H", 0.8333, 0.5, 0.3413], ["H", 0.0, 0.8333, 0.3413], ["H", 1.0, 0.3333, 0.3413], ["Ga", 0.0021, 0.4982, 0.9993], ["Ga", 0.1693, 0.8315, 0.9993], ["Ga", 0.0019, 0.9985, 0.9986], ["Ga", 0.166, 0.3302, 0.0013], ["Ga", 0.3362, 0.6644, 0.9995], ["Ga", 0.3323, 0.16, 0.9997], ["Ga", 0.4981, 0.4925, 0.0011], ["Ga", 0.6664, 0.8294, 0.0022], ["Ga", 0.5001, 0.9987, 0.0018], ["Ga", 0.667, 0.3328, 0.9995], ["Ga", 0.8346, 0.6653, 0.9991], ["Ga", 0.834, 0.1632, 0.9999], ["N", 0.1684, 0.6641, 0.0129], ["N", 0.3321, 0.9958, 0.0144], ["N", 0.1676, 0.1628, 0.0136], ["N", 0.3345, 0.4981, 0.0137], ["N", 0.5007, 0.831, 0.0146], ["N", 0.4992, 0.3273, 0.0138], ["N", 0.6668, 0.6616, 0.0139], ["N", 0.8347, 0.9976, 0.0134], ["N", 0.6686, 0.1671, 0.0135], ["N", 0.8352, 0.4996, 0.0129], ["N", 0.0015, 0.831, 0.0128], ["N", 0.9979, 0.3313, 0.014], ["Ga", 0.1669, 0.6665, 0.0548], ["Ga", 0.3327, 0.9995, 0.0555], ["Ga", 0.1669, 0.1658, 0.0551], ["Ga", 0.3336, 0.5002, 0.0553], ["Ga", 0.4996, 0.8328, 0.0557], ["Ga", 0.4998, 0.3321, 0.0553], ["Ga", 0.6671, 0.6658, 0.0554], ["Ga", 0.8342, 0.0004, 0.0552], ["Ga", 0.6673, 0.1673, 0.0552], ["Ga", 0.8338, 0.5003, 0.0548], ["Ga", 0.0004, 0.8332, 0.0547], ["Ga", 0.9994, 0.3334, 0.0553], ["N", 0.0, 0.5, 0.069], ["N", 0.1667, 0.8333, 0.069], ["N", 0.0, 0.0, 0.069], ["N", 0.1667, 0.3333, 0.069], ["N", 0.3333, 0.6667, 0.069], ["N", 0.3333, 0.1667, 0.069], ["N", 0.5, 0.5, 0.069], ["N", 0.6667, 0.8333, 0.069], ["N", 0.5, 0.0, 0.069], ["N", 0.6667, 0.3333, 0.069], ["N", 0.8333, 0.6667, 0.069], ["N", 0.8333, 0.1667, 0.069], ["Ga", 0.0, 0.5, 0.1108], ["Ga", 0.1667, 0.8333, 0.1108], ["Ga", 0.0, 0.0, 0.1108], ["Ga", 0.1667, 0.3333, 0.1108], ["Ga", 0.3333, 0.6667, 0.1108], ["Ga", 0.3333, 0.1667, 0.1108], ["Ga", 0.5, 0.5, 0.1108], ["Ga", 0.6667, 0.8333, 0.1108], ["Ga", 0.5, 0.0, 0.1108], ["Ga", 0.6667, 0.3333, 0.1108], ["Ga", 0.8333, 0.6667, 0.1108], ["Ga", 0.8333, 0.1667, 0.1108], ["N", 0.1667, 0.6667, 0.1244], ["N", 0.3333, 1.0, 0.1244], ["N", 0.1667, 0.1667, 0.1244], ["N", 0.3333, 0.5, 0.1244], ["N", 0.5, 0.8333, 0.1244], ["N", 0.5, 0.3333, 0.1244], ["N", 0.6667, 0.6667, 0.1244], ["N", 0.8333, 1.0, 0.1244], ["N", 0.6667, 0.1667, 0.1244], ["N", 0.8333, 0.5, 0.1244], ["N", 0.0, 0.8333, 0.1244], ["N", 1.0, 0.3333, 0.1244], ["Ga", 0.1667, 0.6667, 0.1661], ["Ga", 0.3333, 1.0, 0.1661], ["Ga", 0.1667, 0.1667, 0.1661], ["Ga", 0.3333, 0.5, 0.1661], ["Ga", 0.5, 0.8333, 0.1661], ["Ga", 0.5, 0.3333, 0.1661], ["Ga", 0.6667, 0.6667, 0.1661], ["Ga", 0.8333, 1.0, 0.1661], ["Ga", 0.6667, 0.1667, 0.1661], ["Ga", 0.8333, 0.5, 0.1661], ["Ga", 0.0, 0.8333, 0.1661], ["Ga", 1.0, 0.3333, 0.1661], ["N", 0.0, 0.5, 0.1798], ["N", 0.1667, 0.8333, 0.1798], ["N", 0.0, 0.0, 0.1798], ["N", 0.1667, 0.3333, 0.1798], ["N", 0.3333, 0.6667, 0.1798], ["N", 0.3333, 0.1667, 0.1798], ["N", 0.5, 0.5, 0.1798], ["N", 0.6667, 0.8333, 0.1798], ["N", 0.5, 0.0, 0.1798], ["N", 0.6667, 0.3333, 0.1798], ["N", 0.8333, 0.6667, 0.1798], ["N", 0.8333, 0.1667, 0.1798], ["Ga", 0.0, 0.5, 0.2215], ["Ga", 0.1667, 0.8333, 0.2215], ["Ga", 0.0, 0.0, 0.2215], ["Ga", 0.1667, 0.3333, 0.2215], ["Ga", 0.3333, 0.6667, 0.2215], ["Ga", 0.3333, 0.1667, 0.2215], ["Ga", 0.5, 0.5, 0.2215], ["Ga", 0.6667, 0.8333, 0.2215], ["Ga", 0.5, 0.0, 0.2215], ["Ga", 0.6667, 0.3333, 0.2215], ["Ga", 0.8333, 0.6667, 0.2215], ["Ga", 0.8333, 0.1667, 0.2215], ["N", 0.1667, 0.6667, 0.2352], ["N", 0.3333, 1.0, 0.2352], ["N", 0.1667, 0.1667, 0.2352], ["N", 0.3333, 0.5, 0.2352], ["N", 0.5, 0.8333, 0.2352], ["N", 0.5, 0.3333, 0.2352], ["N", 0.6667, 0.6667, 0.2352], ["N", 0.8333, 1.0, 0.2352], ["N", 0.6667, 0.1667, 0.2352], ["N", 0.8333, 0.5, 0.2352], ["N", 0.0, 0.8333, 0.2352], ["N", 1.0, 0.3333, 0.2352], ["H", 0.3333, 1.0, 0.2569], ["H", 0.1667, 0.1667, 0.2569], ["H", 0.3333, 0.5, 0.2569], ["H", 0.5, 0.8333, 0.2569], ["H", 0.6667, 0.6667, 0.2569], ["H", 0.6667, 0.1667, 0.2569], ["H", 0.8333, 0.5, 0.2569], ["H", 0.0, 0.8333, 0.2569], ["H", 1.0, 0.3333, 0.2569], ["O", 0.2718, 0.244, 0.7852], ["In", 0.2231, 0.286, 0.825], ["In", 0.6742, 0.5393, 0.6651], ["O", 0.9918, 0.9881, 0.9596], ["O", 0.824, 0.3214, 0.6968], ["O", 0.1754, 0.8344, 0.9593], ["O", 0.0874, 0.9371, 0.8589], ["O", 0.3381, 0.3311, 0.9102], ["O", 0.3433, 0.2321, 0.8512], ["O", 0.6351, 0.6857, 0.6883], ["O", 0.1362, 0.3163, 0.964], ["O", 0.8257, 0.1613, 0.6371], ["In", 0.9284, 0.9553, 0.8402], ["O", 0.117, 0.6395, 0.7999], ["In", 0.4897, 0.1933, 0.6601], ["O", 0.2082, 0.9844, 0.91], ["O", 0.7798, 0.4619, 0.7437], ["In", 0.834, 0.3313, 0.9403], ["O", 0.0523, 0.1927, 0.9064], ["In", 0.107, 0.1236, 0.7505], ["Ga", 0.963, 0.8146, 0.7164], ["O", 0.5046, 0.4699, 0.7403], ["O", 0.6403, 0.35, 0.8774], ["In", 0.9422, 0.532, 0.7146], ["O", 0.2806, 0.2372, 0.683], ["In", 0.6482, 0.1937, 0.7919], ["O", 0.6455, 0.8076, 0.9625], ["Ga", 0.3795, 0.3172, 0.716], ["In", 0.8485, 0.149, 0.7173], ["In", 0.3329, 0.0829, 0.774], ["O", 0.6854, 0.1265, 0.7452], ["In", 0.209, 0.6987, 0.7601], ["In", 0.0285, 0.3397, 0.8755], ["O", 0.1014, 0.9525, 0.7745], ["O", 0.4869, 0.7298, 0.8729], ["Ga", 0.9239, 0.8077, 0.7801], ["In", 0.2775, 0.9302, 0.7089], ["O", 0.9978, 0.9667, 0.6401], ["O", 0.0609, 0.4657, 0.7423], ["O", 0.1694, 0.4186, 0.7966], ["O", 0.9346, 0.1564, 0.7622], ["In", 0.3507, 0.4685, 0.7693], ["O", 0.9679, 0.992, 0.7175], ["O", 0.0061, 0.5016, 0.6353], ["O", 0.6539, 0.012, 0.8043], ["O", 0.5398, 0.257, 0.764], ["O", 0.0385, 0.1681, 0.8487], ["O", 0.1077, 0.9131, 0.6858], ["Ga", 0.4576, 0.8718, 0.8856], ["O", 0.3877, 0.7079, 0.816], ["O", 0.5482, 0.5851, 0.7896], ["O", 0.3363, 0.5015, 0.6854], ["Ga", 0.6526, 0.6527, 0.9472], ["O", 0.8646, 0.3334, 0.7953], ["O", 0.5511, 0.3622, 0.6929], ["In", 0.6575, 0.4806, 0.7759], ["Ga", 0.7598, 0.9883, 0.7774], ["O", 0.8514, 0.9116, 0.7979], ["O", 0.15, 0.3255, 0.6376], ["In", 0.0013, 0.8317, 0.9344], ["O", 0.6325, 0.8464, 0.6382], ["O", 0.3594, 0.8394, 0.9189], ["O", 0.322, 0.6696, 0.6366], ["In", 0.6372, 0.2736, 0.723], ["O", 0.2237, 0.3376, 0.7341], ["Ga", 0.6802, 0.7979, 0.8915], ["O", 0.691, 0.9975, 0.6915], ["Ga", 0.5411, 0.3574, 0.8478], ["O", 0.4881, 0.9821, 0.9631], ["O", 0.6616, 0.361, 0.639], ["O", 0.8234, 0.6779, 0.9591], ["O", 0.487, 0.5066, 0.6388], ["O", 0.8271, 0.26, 0.899], ["O", 0.8224, 0.1563, 0.9601], ["Ga", 0.1639, 0.6465, 0.6533], ["O", 0.0021, 0.5026, 0.9591], ["O", 0.4835, 0.091, 0.699], ["In", 0.8708, 0.0401, 0.9324], ["Ga", 0.1991, 0.5665, 0.8258], ["In", 0.1737, 0.6491, 0.9339], ["Ga", 0.9865, 0.7967, 0.6548], ["In", 0.5316, 0.9321, 0.7242], ["O", 0.8862, 0.6658, 0.6881], ["O", 0.3378, 0.1982, 0.6353], ["O", 0.0195, 0.235, 0.6911], ["O", 0.1099, 0.5452, 0.6875], ["O", 0.7336, 0.8216, 0.8532], ["O", 0.1897, 0.4856, 0.9087], ["In", 0.447, 0.9154, 0.8266], ["In", 0.0743, 0.0891, 0.6771], ["O", 0.2382, 0.449, 0.8522], ["O", 0.5198, 0.0345, 0.6386], ["O", 0.0494, 0.7031, 0.9063], ["O", 0.8622, 0.8776, 0.9081], ["O", 0.844, 0.6459, 0.8006], ["In", 0.9659, 0.3363, 0.6613], ["Ga", 0.6339, 0.1891, 0.887], ["O", 0.437, 0.0754, 0.8093], ["O", 0.503, 0.1442, 0.9162], ["O", 0.5938, 0.6253, 0.9103], ["O", 0.829, 0.7396, 0.7459], ["Ga", 0.191, 0.3393, 0.9291], ["Ga", 0.35, 0.9981, 0.9391], ["In", 0.4744, 0.7031, 0.6681], ["O", 0.2894, 0.1267, 0.732], ["O", 0.138, 0.7892, 0.6382], ["Ga", 0.3172, 0.3713, 0.6555], ["O", 0.6758, 0.3464, 0.9597], ["O", 0.5217, 0.5123, 0.8511], ["O", 0.8238, 0.6752, 0.6354], ["Ga", 0.006, 0.3484, 0.7737], ["O", 0.6491, 0.8658, 0.7491], ["O", 0.027, 0.4917, 0.8483], ["Ga", 0.6669, 0.0157, 0.6537], ["In", 0.6274, 0.6853, 0.7315], ["In", 0.9008, 0.5118, 0.8183], ["O", 0.0871, 0.7464, 0.7302], ["In", 0.3986, 0.5189, 0.8849], ["Ga", 0.1577, 0.842, 0.8802], ["O", 0.5695, 0.0317, 0.8644], ["O", 0.3479, 0.6745, 0.96], ["O", 0.3381, 0.6228, 0.743], ["O", 0.5123, 0.4844, 0.9615], ["O", 0.6608, 0.3773, 0.8168], ["Ga", 0.5062, 0.8422, 0.9453], ["In", 0.5644, 0.6874, 0.8277], ["Ga", 0.2145, 0.4893, 0.7143], ["In", 0.4958, 0.3135, 0.9359], ["O", 0.3799, 0.803, 0.6939], ["In", 0.1942, 0.1327, 0.884], ["O", 0.6324, 0.9176, 0.9131], ["O", 0.3577, 0.9128, 0.7512], ["O", 0.2948, 0.8274, 0.8613], ["O", 0.3464, 0.1459, 0.9608]]}, "definitions": "The barrier for holes is the channel's valence edge less the insulator's, and that for electrons is the insulator's conduction edge less the channel's. By our own rule, the glass's valence edge passes over one filled level for every 20 anions, which in oxides usually puts it 0.2 to 0.7 eV under the highest, and with nitrogen can put it further. Its conduction edge passes over up to as many empty levels that are spread over fewer than ten atoms.", "run_times": ["r²SCAN and HSE06 on the channel's crystal (4 atoms): 11 s on 16 vCPUs (Intel Xeon).", "melt, quench and vibrations of the glass with PET-MAD, 6 runs (120 atoms): 2,836 to 3,031 s each on 4 vCPUs (AMD EPYC).", "r²SCAN relaxation of the glass in the DFT code, 6 runs (120 atoms): 208 to 765 s each on 16 vCPUs (Intel Xeon).", "levels of the glass in the DFT code, once with HSE06 and twice with dielectric-dependent PBE0, 6 runs (120 atoms): 506 to 1,258 s each on 16 vCPUs (Intel Xeon).", "melt and quench of the insulator on the channel with PET-MAD, 10 runs (302 atoms): 1,080 to 1,969 s each on 16 vCPUs (AMD EPYC).", "r²SCAN relaxation of the stack in the DFT code, 10 runs (392 atoms): 511 to 1,556 s each on 16 vCPUs (Intel Xeon)."]}